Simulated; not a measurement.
{"formula": "InHfTe2", "space_group": "P-3m1", "property": "optical response and colour of a metal", "method": {"name": "r²SCAN+rVV10", "program": "dft", "known_error": "In our tests on 21 metals, its reflectance near 633 nm missed the measured one by 4 percentage points in the median, but by 19 to 28 in copper, TiN and AuAl₂, and in an earlier test by 38 in VN."}, "notes": ["The spectrum is that of independent particles, without local fields or spin–orbit coupling. The free electrons' damping isn't calculated, but taken as 0.1 eV. The transitions between bands are smeared by 0.1 eV, and their lifetimes, which would smooth peaks and dips, are left out.", "A reflectance is a flat surface's at normal incidence, and the colour is that of its mirror reflection in daylight. They and ε are means over polarisations. The film is free-standing and has that mean ε, and the sunlight is AM1.5G. The sphere is far smaller than the wavelength, and a value for a range is a mean over photon energy. The dip is the lowest clear local minimum from 390 to 750 nm, and its place is only rough.", "The lowest plasmon is taken as the first energy at which ε₁ rises through zero with an ε₂ under 2, or under 5 if that zero is sharp. The strongest peak of energy loss can lie far higher. Over 8 eV ε₁ often grazes zero, so the plasmon can be many eV wide, and another zero could have counted. Its energy hasn't been tested against measurement."], "structure": {"cell": {"a": 3.935, "c": 8.766}, "sites": [["In", "1a", 0, 0, 0], ["Hf", "1b", 0, 0, 0.5], ["Te", "2d", "1/3", "2/3", 0.2972]], "relaxed_in": "r²SCAN+rVV10", "starting_structure": "a calculated one from the Alexandria database"}, "values": {"unscreened_plasma_energy_of_free_electrons_eV": 3.82, "least_unscreened_plasma_energy_over_polarisations_eV": 3.23, "polarisation_of_plasmon_and_onset": "across c", "lowest_plasmon_eV": 15.22, "interband_onset_eV": null, "reflectance_percent": {"450 nm": 32, "550 nm": 29, "633 nm": 46, "650 nm": 48}, "permittivity_at_633_nm": {"ε1": -0.74, "ε2": 8.3}, "dip_in_reflectance": {"wavelength_nm": 540, "reflectance_percent": 29}, "interband_ε2": {"0.5 eV": 7.2, "0.75 eV": 6.6, "1 eV": 10, "1.25 eV": 17, "1.5 eV": 20, "2 eV": 7.5, "3 eV": 8.8, "5 eV": 12}, "plasmonic_quality_−ε1/ε2_at_633_nm": 0.09, "colour_CIELAB": {"L*": 64, "a*": 12, "b*": 1, "C*": 12}, "sunlight_absorbed_by_an_opaque_piece_percent": 56, "daylight_through_a_10_nm_film_percent": 51, "width_of_hyperbolic_range_eV": 0.0, "absorption_of_a_small_sphere_in_water_um2_per_um3": {"400 to 700 nm": 17, "700 to 1350 nm": 6.8}, "mean_interband_ε2_from_800_to_2500_nm": 12}, "ground_state": {"method": "r²SCAN+rVV10", "program": "dft", "energy_above_hull_meV_per_atom": 97, "magnetic_order": "none"}, "notes_on_the_results": {"notes": ["The free electrons' plasma energy is 3.82 eV (4.1 across c and 3.2 along c). The plasmon is given for light polarised across c, where the crystal conducts best. That polarisation's ε₁ first rises through zero at 0.94 eV, but with an ε₂ of 8.0 that is too damped to count as a plasmon. The lowest zero that is sharp, or has little loss, is the plasmon at 15.22 eV.", "Up to 8 eV, the mean ε₂ of the transitions between bands has local peaks of 20 at 1.5 eV and 16 at 4.5 eV. For light polarised across c, the ε₂ of the transitions between bands is already over 1 at 0.3 eV, the lowest energy that is looked at, so no onset is given. A clear window, in which it stays under 1 just above the plasmon, is looked for only where the plasmon lies under 5 eV.", "At 633 nm, by axis, ε is −4.2 + 8.5i across c and 6.1 + 7.9i along c. Depending on the polarisation, it reflects 53% across c and 32% along c, a contrast of 21 points.", "Between 0.5 and 5 eV, a small sphere of it in water absorbs with its most prominent peak at 2.08 eV, where its cross-section for each volume is 24 μm² per μm³ and ε is −1.5 + 6.3i for the polarisation that absorbs most. By 5 eV that cross-section has risen further, to 45. The sphere's plasmon needs ε₁ near −3.5 and a small ε₂.", "From 1.62 eV to 2.14 eV, ε₁ is negative for one polarisation and positive for another, and that is the widest of several such stretches. But to count as hyperbolic it has to be larger in size than ε₂ in both, and no such range is 0.05 eV wide. Within that stretch it comes nearest at 1.88 eV, where ε is −5.8 + 11i across c and 5.1 + 8.3i along c."]}, "run_times": {"this_property": ["r²SCAN+rVV10 single point with independent-particle optics (4 atoms, 605 k-points, 74 bands, k·p interpolation between the k-points): 43 s on 4 vCPUs (AMD EPYC)."]}}